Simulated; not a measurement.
{"formula": "Be", "space_group": "P6_3/mmc", "property": "the elastic constants, and the bulk, shear and Young's moduli", "method": {"name": "small strains, starting from the crystal as relaxed in BEEF-vdW", "program": "VASP 6.6.1", "run_in": "BEEF-vdW", "as_run": ["VASP strained the relaxed crystal, in BEEF-vdW."], "in_general": "The cell is strained slightly along each independent direction, its atoms are relaxed, and the elastic constants are read from the stresses, in the ground state's own method and magnetic order. The moduli are Hill's means for a dense polycrystal at 0 K. They say how a perfect crystal gives at first, and nothing of when it yields or breaks. Our DFT code, VASP or ABINIT gives the forces and stresses, and our own scripts fit the constants to them. Outside our DFT code they also relax the atoms, and they correct VASP's stress for its cutoff."}, "notes": ["VASP strained the relaxed crystal, in BEEF-vdW."], "values": {"bulk_modulus_in_GPa": 125, "shear_modulus_in_GPa": 157, "Young's_modulus_in_GPa": 332}, "structure": {"cell": {"a": 2.264, "c": 3.554}, "sites": [["Be", "2c", "1/3", "2/3", 0.25]], "relaxed_in": "BEEF-vdW", "starting_structure": "a measured one from the Crystallography Open Database"}, "notes_on_the_results": {"notes": ["Elastic constants in GPa (atoms relaxed under strains of about 2%, x along a and y in the plane of a and b): C₁₁ = 305, C₁₂ = 32.0, C₁₃ = 11.9, C₃₃ = 410, C₄₄ = 167.", "A polycrystal, by Hill's mean: bulk modulus 125 GPa, shear modulus 157 GPa, Young's modulus 332 GPa, Poisson's ratio 0.06."]}, "run_times": {"this_calculation": ["The learned potential PET-OMat, finite-difference Hessian to precondition DFT's relaxation, 4 runs (2 atoms): 1 to 9 s each on 4 vCPUs (Intel Xeon), summing to 19 s.", "VASP, BEEF-vdW relaxation in a fixed cell for the elastic constants, 4 runs (2 atoms, 29,808 k-points): from 47 s (1 step) to 5.7 min (4 steps) on 16 vCPUs, summing to 12 min.", "Together these used 3.2 vCPU-hours."]}}